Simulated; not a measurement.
{"formula": "Ba2MgAlTe5", "space_group": "Cmc2_1", "property": "Bader charges", "method": {"name": "r²SCAN+rVV10, with Bader's analysis of the density", "program": "our DFT code", "known_error": "In our tests on over 100 crystals, our DFT code's and VASP's mean charges of an element differed by 0.01 e in the median, and by about 0.3 e at most, in perchlorates, where our DFT code's match a calculation with all the electrons."}, "notes": ["Sites are numbered by element in the order of the structure's list, and are given only where an element's atoms differ by 0.05 e or more.", "A Bader charge is not an oxidation state: in a salt it's usually smaller, and in an alloy it also counts how the atoms share the space.", "Our own script averages the atoms' charges, and gives any maximum of the density on a bond between two like atoms of a non-metal or metalloid to those atoms.", "Electrons between the atoms, as in an electride, count as an atom's unless the density has a maximum there.", "The values leave out spin–orbit coupling."], "structure": {"cell": {"a": 4.434, "b": 20.212, "c": 13.722}, "sites": [["Ba", "4a", 0, 0.124, 0], ["Ba", "4a", 0, 0.1224, 0.3767], ["Mg", "4a", 0, 0.2187, 0.7107], ["Al", "4a", 0, 0.4295, 0.1228], ["Te", "4a", 0, 0.0497, 0.7305], ["Te", "4a", 0, 0.2964, 0.346], ["Te", "4a", 0, 0.3049, 0.0625], ["Te", "4a", 0, 0.3576, 0.6903], ["Te", "4a", 0, 0.4957, 0.9621]], "relaxed_in": "r²SCAN+rVV10", "starting_structure": "a calculated one from the Alexandria database"}, "values": {"mean_charges_e": {"Ba": 1.39, "Mg": 1.63, "Al": 1.95, "Te": -1.27}, "charges_of_unlike_sites_e": {"Te1": -1.23, "Te2": -1.22, "Te3": -1.36, "Te4": -1.26, "Te5": -1.3}, "mean_basin_volumes_Å3": {"Ba": 28.0, "Mg": 7.1, "Al": 8.7, "Te": 47.2}}, "ground_state": {"method": "r²SCAN+rVV10", "program": "our DFT code", "energy_above_hull_meV_per_atom": 96, "magnetic_order": "none"}, "run_times": {"this_property": ["Our DFT code, r²SCAN+rVV10 single point with Bader charges (18 atoms, 144 k-points): 65 s on 16 vCPUs (Intel Xeon)."]}}